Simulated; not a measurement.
{"formula": "Ba8PdPt2Au", "space_group": "P2/m", "property": "electric field gradients and quadrupole couplings", "method": {"name": "r²SCAN", "program": "our DFT code", "known_error": "These runs use's own PAW data, which differ from the ground state's."}, "notes": ["The gradients are for atoms at rest. Vzz is the tensor's principal value of largest size. A coupling is the size of eQVzz/h, for the isotope's tabulated quadrupole moment Q (Stone, IAEA, INDC(NDS)-0833, 2021). A site's number counts its element's sites in the structure's order.", "Spin–orbit coupling is left out, which can move the gradients at and beside Pt and Au. In our tests it moved some heavy elements' by next to nothing, and Bi's in Bi₂Se₃ by over half.", "At Ba1, Ba2, Ba3, Pd and Pt, a coarser mesh of k-points may change the gradient by up to a quarter, or by 0.04 × 10²¹ V/m² where it is small.", "We haven't compared a gradient at Pt with measurement, so the known error doesn't cover it."], "caution": "Some of these results are doubtful; see the notes after them.", "structure": {"cell": {"a": 7.567, "b": 9.412, "c": 7.637, "beta": 90.47}, "sites": [["Ba", "2m", 0.2908, 0, 0.6891], ["Ba", "2n", 0.2978, 0.5, 0.6816], ["Ba", "4o", 0.2163, 0.2438, 0.1954], ["Pd", "1a", 0, 0, 0], ["Pt", "2l", 0.5, 0.2482, 0.5], ["Au", "1b", 0, 0.5, 0]], "relaxed_in": "r²SCAN", "starting_structure": "a calculated one from the Alexandria database"}, "values": {"sites": {"Ba1": {"Vzz_1e21_V_per_m2": 6.25, "asymmetry": 0.46, "isotope": "137Ba", "quadrupole_coupling_size_MHz": 35.6, "highest_NQR_line_MHz": 18.5}, "Ba2": {"Vzz_1e21_V_per_m2": 5.71, "asymmetry": 0.22, "isotope": "137Ba", "quadrupole_coupling_size_MHz": 32.6, "highest_NQR_line_MHz": 16.4}, "Ba3": {"Vzz_1e21_V_per_m2": 4.64, "asymmetry": 0.98, "isotope": "137Ba", "quadrupole_coupling_size_MHz": 26.5, "highest_NQR_line_MHz": 15.2}, "Pd": {"Vzz_1e21_V_per_m2": 1.53, "asymmetry": 0.73, "isotope": "105Pd", "quadrupole_coupling_size_MHz": 24.4, "highest_NQR_line_MHz": 6.74}, "Pt": {"Vzz_1e21_V_per_m2": -6.09, "asymmetry": 0.81}, "Au": {"Vzz_1e21_V_per_m2": 11.8, "asymmetry": 0.19, "Vzz_axis": "along b", "isotope": "197Au", "quadrupole_coupling_size_MHz": 156, "highest_NQR_line_MHz": 78.2}}}, "ground_state": {"method": "r²SCAN", "program": "our DFT code", "energy_above_hull_meV_per_atom": 0, "magnetic_order": "none"}, "notes_on_the_results": {"notes": ["By Löwdin's projections in our DFT code, Au's d orbitals hold 9.70 electrons, and dxy + dx²−y² − (dxz + dyz)/2 − dz² is 0.00, with z along the axis of Vzz. These counts move charge from anions to cations, so they compare only between sites with like neighbours, and to about 0.03 electron. A positive imbalance makes Vzz more positive, but uneven p orbitals, which aren't counted, often outweigh it.", "The gradient at Pd and Pt is what is left of large parts that cancel. In our repeats of gradients over 0.3 × 10²¹ V/m² that passed our other checks, our DFT code's and VASP's sizes differed by over a quarter at 3 of 36 sites of Pd.", "The gradient at Au is less sure than the known error says. Those of linear gold(I) were 11 to 38% too small, and those of square-planar gold(III) up to 1.9 mm/s off, most of all where the measured one is near zero.", "Where the asymmetry is near 1, Vzz's sign and axis say little."]}, "run_times": {"this_property": ["Our DFT code, r²SCAN single point with electric field gradients (12 atoms, 360 k-points): 3.4 min on 4 vCPUs (Intel Xeon).", "Our DFT code, r²SCAN single point with electric field gradients on a coarser k-mesh as a check (12 atoms, 160 k-points): 56 s on 4 vCPUs (Intel Xeon).", "Our DFT code, r²SCAN single point (12 atoms, 160 k-points): 29 s on 16 vCPUs (AMD EPYC).", "Together these used 25 vCPU-minutes."]}}